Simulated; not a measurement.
{"series": "Wet etching by peracetic acid, as an oxidant, with 3 further water molecules: Ge(OH)–SiH₃, with SiH₃ or GeH₃ on the centre", "what_changes": "the number of GeH₃ groups on the centre", "about": "These values are gathered from the members' own records, and the series may have further members that aren't given here. A pair of members is compared in the methods that have both. The methods disagree on it if two put it in opposite orders, each by more than any stated margin, and it's otherwise too close to tell if one is within that margin. Signs are counted likewise. A percentage is null where the mean size is within the margin. Agreement between methods doesn't show that they're right.", "quantities": [{"quantity": "the free-energy barrier at 25 °C, in kJ/mol, as the largest rise from the separate reactants, their complex or an intermediate", "methods_and_checks": ["Each cluster is a free molecule, whose name gives the bond that breaks after a dash, or as atoms 1 and 2 of its SMILES, and one step's rate isn't a film's etch rate. The functionals' values are def2-TZVPD single points by PySCF 2.15.1, in SMD water unless another continuum is named, on B3LYP-D4's structures, which a learned potential proposed, and with B3LYP-D4's vibrations. Any CCSD(T) is Psi4 1.11's DLPNO, with MP2's correction to the basis limit and ωB97M-V's solvation. The separate reactants are the cluster alone, and the etchant with its waters, each at 1 mol/L but for water, which is pure. Every method's barrier is along the path whose top is the lowest found by ωB97M-V, though it may start from a minimum beside that path, and every method's highest free energy is on that same path, which needn't be the lowest by the other methods. These calculations missed their check against measurements. ωB97M-V's barriers are 13 kJ/mol (17%) off on average for molecules in water, and order 49 of 53 clearly different pairs rightly, but its differences are about as far off as the measured ones are large. Against films' etch rates it's 27 kJ/mol (30%) off for Si, Ge and their compounds, and 44 (54%) too low for metals' oxides. It orders only 24 of 35 clear pairs of films rightly, and wrongly makes nitride faster than silica in dilute HF, and Ge slower than Si in H₂O₂.", "In our oxidations by peroxides, ωB97M-V is on average 14 kJ/mol (about 12% of the barrier) above CCSD(T) at 100 highest saddles whose O–O is over 1.7 Å, by up to 49, but on average level with it at 292 shorter ones. So a barrier with a long O–O is probably too high, and its choice between two mechanisms with unlike O–O lengths is unreliable.", "The products' complex is the lowest oxidised form that was found, which may lie further steps beyond the last saddle."], "members": [{"member": "Ge(SiH₃)₂(OH)–SiH₃", "note": "Oxidation in several steps. Its record lists a doubt.", "ωB97M-V": 72.3, "PBE0-D3(BJ)": 69.4, "r²SCAN-D4": 66.7, "LC-ωPBE-D3(BJ)": 88.9, "ωB97M-V in C-PCM": 79.9}, {"member": "Ge(GeH₃)(SiH₃)(OH)–SiH₃", "note": "Oxidation in several steps. Its record lists a doubt.", "ωB97M-V": 73.9, "PBE0-D3(BJ)": 72.0, "r²SCAN-D4": 69.0, "LC-ωPBE-D3(BJ)": 89.3, "ωB97M-V in C-PCM": 81.4}, {"member": "Ge(GeH₃)₂(OH)–SiH₃", "note": "Oxidation in several steps. Its record lists a doubt.", "ωB97M-V": 72.3, "PBE0-D3(BJ)": 71.4, "r²SCAN-D4": 68.7, "LC-ωPBE-D3(BJ)": 87.3, "ωB97M-V in C-PCM": 79.0}], "agreement": {"margin": 4.0, "all methods": {"on_each_member's_sign": {"agree": 3, "disagree": 0}, "on_each_pair's_order": {"agree": 0, "disagree": 0, "too_close_to_tell": 3}}, "PBE0-D3(BJ) against ωB97M-V": {"on_each_member's_sign": {"agree": 3, "disagree": 0}, "on_each_pair's_order": {"agree": 0, "disagree": 0, "too_close_to_tell": 3}, "mean_difference": -1.9, "mean_absolute_difference_as_percent_of_the_mean_size": 2.6, "mean_absolute_difference_in_changes_between_members_as_percent_of_their_mean_size": null}, "r²SCAN-D4 against ωB97M-V": {"on_each_member's_sign": {"agree": 3, "disagree": 0}, "on_each_pair's_order": {"agree": 0, "disagree": 0, "too_close_to_tell": 3}, "mean_difference": -4.7, "mean_absolute_difference_as_percent_of_the_mean_size": 6.5, "mean_absolute_difference_in_changes_between_members_as_percent_of_their_mean_size": null}, "LC-ωPBE-D3(BJ) against ωB97M-V": {"on_each_member's_sign": {"agree": 3, "disagree": 0}, "on_each_pair's_order": {"agree": 0, "disagree": 0, "too_close_to_tell": 3}, "mean_difference": 15.7, "mean_absolute_difference_as_percent_of_the_mean_size": 21.5, "mean_absolute_difference_in_changes_between_members_as_percent_of_their_mean_size": null}, "ωB97M-V in C-PCM against ωB97M-V": {"on_each_member's_sign": {"agree": 3, "disagree": 0}, "on_each_pair's_order": {"agree": 0, "disagree": 0, "too_close_to_tell": 3}, "mean_difference": 7.27, "mean_absolute_difference_as_percent_of_the_mean_size": 10.0, "mean_absolute_difference_in_changes_between_members_as_percent_of_their_mean_size": null}}}, {"quantity": "the path's highest free energy above the separate reactants at 25 °C, in kJ/mol", "methods_and_checks": ["Each cluster is a free molecule, whose name gives the bond that breaks after a dash, or as atoms 1 and 2 of its SMILES, and one step's rate isn't a film's etch rate. The functionals' values are def2-TZVPD single points by PySCF 2.15.1, in SMD water unless another continuum is named, on B3LYP-D4's structures, which a learned potential proposed, and with B3LYP-D4's vibrations. Any CCSD(T) is Psi4 1.11's DLPNO, with MP2's correction to the basis limit and ωB97M-V's solvation. The separate reactants are the cluster alone, and the etchant with its waters, each at 1 mol/L but for water, which is pure. Every method's barrier is along the path whose top is the lowest found by ωB97M-V, though it may start from a minimum beside that path, and every method's highest free energy is on that same path, which needn't be the lowest by the other methods. These calculations missed their check against measurements. ωB97M-V's barriers are 13 kJ/mol (17%) off on average for molecules in water, and order 49 of 53 clearly different pairs rightly, but its differences are about as far off as the measured ones are large. Against films' etch rates it's 27 kJ/mol (30%) off for Si, Ge and their compounds, and 44 (54%) too low for metals' oxides. It orders only 24 of 35 clear pairs of films rightly, and wrongly makes nitride faster than silica in dilute HF, and Ge slower than Si in H₂O₂.", "In our oxidations by peroxides, ωB97M-V is on average 14 kJ/mol (about 12% of the barrier) above CCSD(T) at 100 highest saddles whose O–O is over 1.7 Å, by up to 49, but on average level with it at 292 shorter ones. So a barrier with a long O–O is probably too high, and its choice between two mechanisms with unlike O–O lengths is unreliable.", "The products' complex is the lowest oxidised form that was found, which may lie further steps beyond the last saddle."], "members": [{"member": "Ge(SiH₃)₂(OH)–SiH₃", "ωB97M-V": 72.3, "PBE0-D3(BJ)": 69.4, "r²SCAN-D4": 66.7, "LC-ωPBE-D3(BJ)": 88.9, "ωB97M-V in C-PCM": 79.9}, {"member": "Ge(GeH₃)(SiH₃)(OH)–SiH₃", "ωB97M-V": 73.9, "PBE0-D3(BJ)": 72.0, "r²SCAN-D4": 69.0, "LC-ωPBE-D3(BJ)": 89.3, "ωB97M-V in C-PCM": 81.4}, {"member": "Ge(GeH₃)₂(OH)–SiH₃", "ωB97M-V": 72.3, "PBE0-D3(BJ)": 71.4, "r²SCAN-D4": 68.7, "LC-ωPBE-D3(BJ)": 87.3, "ωB97M-V in C-PCM": 79.0}], "agreement": {"margin": 4.0, "all methods": {"on_each_member's_sign": {"agree": 3, "disagree": 0}, "on_each_pair's_order": {"agree": 0, "disagree": 0, "too_close_to_tell": 3}}, "PBE0-D3(BJ) against ωB97M-V": {"on_each_member's_sign": {"agree": 3, "disagree": 0}, "on_each_pair's_order": {"agree": 0, "disagree": 0, "too_close_to_tell": 3}, "mean_difference": -1.9, "mean_absolute_difference_as_percent_of_the_mean_size": 2.6, "mean_absolute_difference_in_changes_between_members_as_percent_of_their_mean_size": null}, "r²SCAN-D4 against ωB97M-V": {"on_each_member's_sign": {"agree": 3, "disagree": 0}, "on_each_pair's_order": {"agree": 0, "disagree": 0, "too_close_to_tell": 3}, "mean_difference": -4.7, "mean_absolute_difference_as_percent_of_the_mean_size": 6.5, "mean_absolute_difference_in_changes_between_members_as_percent_of_their_mean_size": null}, "LC-ωPBE-D3(BJ) against ωB97M-V": {"on_each_member's_sign": {"agree": 3, "disagree": 0}, "on_each_pair's_order": {"agree": 0, "disagree": 0, "too_close_to_tell": 3}, "mean_difference": 15.7, "mean_absolute_difference_as_percent_of_the_mean_size": 21.5, "mean_absolute_difference_in_changes_between_members_as_percent_of_their_mean_size": null}, "ωB97M-V in C-PCM against ωB97M-V": {"on_each_member's_sign": {"agree": 3, "disagree": 0}, "on_each_pair's_order": {"agree": 0, "disagree": 0, "too_close_to_tell": 3}, "mean_difference": 7.27, "mean_absolute_difference_as_percent_of_the_mean_size": 10.0, "mean_absolute_difference_in_changes_between_members_as_percent_of_their_mean_size": null}}}, {"quantity": "the free energy of the whole reaction with the neutral reagent, between separate molecules with no explicit water at 25 °C, in kJ/mol", "methods_and_checks": ["Each cluster is a free molecule, whose name gives the bond that breaks after a dash, or as atoms 1 and 2 of its SMILES, and one step's rate isn't a film's etch rate. The functionals' values are def2-TZVPD single points by PySCF 2.15.1, in SMD water unless another continuum is named, on B3LYP-D4's structures, which a learned potential proposed, and with B3LYP-D4's vibrations. Any CCSD(T) is Psi4 1.11's DLPNO, with MP2's correction to the basis limit and ωB97M-V's solvation. The separate reactants are the cluster alone, and the etchant with its waters, each at 1 mol/L but for water, which is pure.", "Against eight measured equilibria, ωB97M-V's net reactions are 28 kJ/mol (109%) too favourable for the four in which HF replaces a borate's OH, and 6 (47%) off on average for the rest."], "members": [{"member": "Ge(SiH₃)₂(OH)–SiH₃", "ωB97M-V": -444.1, "PBE0-D3(BJ)": -418.7, "r²SCAN-D4": -424.5, "LC-ωPBE-D3(BJ)": -437.4, "CCSD(T)": -447.5, "ωB97M-V in C-PCM": -442.3}, {"member": "Ge(GeH₃)(SiH₃)(OH)–SiH₃", "ωB97M-V": -446.8, "PBE0-D3(BJ)": -421.6, "r²SCAN-D4": -427.4, "LC-ωPBE-D3(BJ)": -440.4, "CCSD(T)": -450.2, "ωB97M-V in C-PCM": -443.1}, {"member": "Ge(GeH₃)₂(OH)–SiH₃", "ωB97M-V": -447.8, "PBE0-D3(BJ)": -422.5, "r²SCAN-D4": -428.3, "LC-ωPBE-D3(BJ)": -441.3, "CCSD(T)": -450.6, "ωB97M-V in C-PCM": -443.4}], "agreement": {"margin": 4.0, "all methods": {"on_each_member's_sign": {"agree": 3, "disagree": 0}, "on_each_pair's_order": {"agree": 0, "disagree": 0, "too_close_to_tell": 3}}, "PBE0-D3(BJ) against ωB97M-V": {"on_each_member's_sign": {"agree": 3, "disagree": 0}, "on_each_pair's_order": {"agree": 0, "disagree": 0, "too_close_to_tell": 3}, "mean_difference": 25.3, "mean_absolute_difference_as_percent_of_the_mean_size": 5.7, "mean_absolute_difference_in_changes_between_members_as_percent_of_their_mean_size": null}, "r²SCAN-D4 against ωB97M-V": {"on_each_member's_sign": {"agree": 3, "disagree": 0}, "on_each_pair's_order": {"agree": 0, "disagree": 0, "too_close_to_tell": 3}, "mean_difference": 19.5, "mean_absolute_difference_as_percent_of_the_mean_size": 4.4, "mean_absolute_difference_in_changes_between_members_as_percent_of_their_mean_size": null}, "LC-ωPBE-D3(BJ) against ωB97M-V": {"on_each_member's_sign": {"agree": 3, "disagree": 0}, "on_each_pair's_order": {"agree": 0, "disagree": 0, "too_close_to_tell": 3}, "mean_difference": 6.53, "mean_absolute_difference_as_percent_of_the_mean_size": 1.5, "mean_absolute_difference_in_changes_between_members_as_percent_of_their_mean_size": null}, "CCSD(T) against ωB97M-V": {"on_each_member's_sign": {"agree": 3, "disagree": 0}, "on_each_pair's_order": {"agree": 0, "disagree": 0, "too_close_to_tell": 3}, "mean_difference": -3.2, "mean_absolute_difference_as_percent_of_the_mean_size": 0.7, "mean_absolute_difference_in_changes_between_members_as_percent_of_their_mean_size": null}, "ωB97M-V in C-PCM against ωB97M-V": {"on_each_member's_sign": {"agree": 3, "disagree": 0}, "on_each_pair's_order": {"agree": 0, "disagree": 0, "too_close_to_tell": 3}, "mean_difference": 3.3, "mean_absolute_difference_as_percent_of_the_mean_size": 0.7, "mean_absolute_difference_in_changes_between_members_as_percent_of_their_mean_size": null}}}]}